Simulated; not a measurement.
{"formula": "CaCuSb", "space_group": "P6_3/mmc", "property": "Mössbauer parameters", "of": {"nucleus": "121Sb"}, "method": {"name": "r²SCAN", "program": "dft", "known_error": "In our tests its isomer shifts missed 16 measured ones by 0.5 mm/s on average, and its quadrupole couplings missed 83 measured ones of various elements, three of them Sb's, by 10% in the median."}, "notes": ["The parameters are for atoms at rest. Velocities are for the γ ray of 37.13 keV. The coupling is eQVzz, for the ground level's tabulated quadrupole moment Q of −543 mb (Stone, IAEA, INDC(NDS)-0833, 2021).", "The isomer shift is against InSb, from the density at the nucleus by a straight line that is fitted to the measured shifts of 16 sites. In our tests that line put InSb itself at +0.47 mm/s, and not at zero. How well it ranks similar crystals hasn't been tested.", "Spin–orbit coupling is left out, which can move the gradients at and beside Sb. In our tests it moved some heavy elements' by next to nothing, and Bi's in Bi₂Se₃ by over half."], "caution": "The crystal's structure or ground state is in some doubt; see the notes after the results.", "values": {"sites": {"Sb": {"isomer_shift_mm_per_s": 2.14, "quadrupole_coupling_mm_per_s": 2.17, "Vzz_1e21_V_per_m2": -4.96, "asymmetry": 0, "Vzz_axis": "along c"}}}, "structure": {"cell": {"a": 4.432, "c": 8.241}, "sites": [["Ca", "2a", 0, 0, 0], ["Cu", "2c", "1/3", "2/3", 0.25], ["Sb", "2d", "1/3", "2/3", 0.75]], "relaxed_in": "r²SCAN", "starting_structure": "a calculated one from the Open Quantum Materials Database"}, "ground_state": {"method": "r²SCAN", "program": "dft", "energy_above_hull_meV_per_atom": 0, "magnetic_order": "none"}, "notes_on_the_results": {"notes": ["By Löwdin's projections, Sb's valence shell holds 1.57 s and 4.29 p electrons, of which the p orbital along the axis of Vzz holds 1.50 electrons, and the two across it 1.40 each on average. These counts move charge from anions to cations, so they compare only between sites with like neighbours, and to about 0.03 electron. In our tests an imbalance of under 0.2 electron followed the gradient poorly. In a few test crystals an s electron was worth about −19 mm/s of shift, and a p electron +1.", "The remaining notes are on the crystal's structure and ground state.", "The crystal's relaxation began in space group Pnma with 12 atoms in the primitive cell, and ended within 0.03 Å of the higher symmetry of space group P6_3/mmc.", "The ground state's bands, in r²SCAN, touch or overlap only slightly, and that functional can close a real gap.", "Spin–orbit coupling takes the ground state's density of states at the Fermi level from 0.02 to 0.06 per eV per atom."]}, "run_times": {"this_property": ["r²SCAN single point with electric field gradients (6 atoms, 3,610 k-points): 10 s on 16 vCPUs (Intel Xeon).", "r²SCAN single point with electric field gradients (6 atoms, 1,568 k-points): 20 s on 4 vCPUs (Intel Xeon).", "r²SCAN single point (6 atoms, 726 k-points): 21 s on 4 vCPUs (Intel Xeon).", "Together these used 5.4 vCPU-minutes."]}}